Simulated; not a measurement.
{"formula": "BaNi9P5", "space_group": "P6_3/mmc", "property": "electric field gradients and quadrupole couplings", "method": {"name": "r²SCAN", "program": "our DFT code", "known_error": "In our tests on 74 crystals, 83 quadrupole couplings of various elements lay typically 10% from the measured ones, and within 25% four times in five, though small ones can be far off."}, "notes": ["The gradients are for atoms at rest. Vzz is the tensor's principal value of largest size. A coupling is the size of eQVzz/h, for the isotope's tabulated quadrupole moment Q (Stone, IAEA, INDC(NDS)-0833, 2021). A site's number counts its element's sites in the structure's order."], "caution": "Some of these results are doubtful; see the notes after them.", "structure": {"cell": {"a": 6.469, "c": 10.806}, "sites": [["Ba", "2a", 0, 0, 0], ["Ni", "6h", 0.2033, 0.4066, 0.25], ["Ni", "12k", 0.4643, 0.9286, 0.6077], ["P", "4f", "1/3", "2/3", 0.0609], ["P", "6h", 0.8245, 0.649, 0.25]], "relaxed_in": "r²SCAN", "starting_structure": "a calculated one from the Materials Project"}, "values": {"sites": {"Ba": {"Vzz_1e21_V_per_m2": -2.44, "asymmetry": 0.0, "Vzz_axis": "along c", "isotope": "137Ba", "quadrupole_coupling_size_MHz": 13.9, "highest_NQR_line_MHz": 6.96}, "Ni1": {"Vzz_1e21_V_per_m2": 1.77, "asymmetry": 0.19, "isotope": "61Ni", "quadrupole_coupling_size_MHz": 6.94, "highest_NQR_line_MHz": 3.49}, "Ni2": {"Vzz_1e21_V_per_m2": -1.28, "asymmetry": 0.98, "isotope": "61Ni", "quadrupole_coupling_size_MHz": 5.0, "highest_NQR_line_MHz": 2.87}, "P1": {"Vzz_1e21_V_per_m2": 1.37, "asymmetry": 0.0}, "P2": {"Vzz_1e21_V_per_m2": 4.44, "asymmetry": 0.38}}}, "ground_state": {"method": "r²SCAN", "program": "our DFT code", "energy_above_hull_meV_per_atom": 0, "magnetic_order": "none"}, "notes_on_the_results": {"notes": ["The gradient at Ni1 and Ni2 is less sure than the known error says. In our repeats of gradients over 0.3 × 10²¹ V/m² that passed our other checks, our DFT code's and VASP's sizes differed by over a quarter at 17 of 48 sites of Ni and 12 of 44 of Ir, against 4% of all others.", "At Ni1, Ni2, P1 and P2, a coarser mesh of k-points may change the gradient by up to a quarter, or by 0.04 × 10²¹ V/m² where it is small.", "Where the asymmetry is near 1, Vzz's sign and axis say little."]}, "run_times": {"this_property": ["Our DFT code, r²SCAN single point with electric field gradients, 2 runs (30 atoms): 16 s (196 k-points) and 18 s (320 k-points) on 16 vCPUs (AMD EPYC)."]}}